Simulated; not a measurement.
{"formula": "InSnTe", "space_group": "R-3m", "property": "Seebeck coefficient against doping and temperature", "of": {"carriers": "electrons"}, "method": {"name": "Boltzmann equation at a constant relaxation time, on HSE06's bands with spin–orbit coupling, as our own script fitted them to its levels and r²SCAN's", "program": "The DFT code and BoltzTraP2 26.3.1", "known_error": "In our tests on five undoped semimetals at 300 K, it had the wrong sign in two, and missed the measured coefficients by 8 to 79 μV/K, while it gave another, Fe₂VAl, a false gap of about 1 eV. In later tests with the DFT code on ScAs and WSi₂, whose bands overlap by over 1 eV, it had the right signs, and missed their small coefficients by up to 7 μV/K. In our tests on 16 doped crystals with gaps under 1 eV in r²SCAN, it missed 66 measured coefficients by 20 μV/K in the median, and nine in ten by under 70."}, "notes": ["BoltzTraP2 interpolated the bands from 166 k-points that symmetry leaves distinct, and misses further points near the edges by about 2 meV.", "The undoped values hang on the gap, and the coefficient above all on the assumption that electrons and holes have the same relaxation time. At 300 K they hold only for a perfect crystal, since a real one's defects can outnumber so few carriers.", "Each mass is that of one parabolic band with as many electrons and the same conductivity or Seebeck coefficient. Those are of the electrons alone, and count the undoped crystal's own among them.", "The values without an axis are for grains of all orientations side by side.", "While one sign of carrier conducts, the coefficient depends on how the relaxation time changes with energy, and not on its length. The second set of values has scattering in proportion to the density of states, which in doped crystals missed measurements by more, nearly always falling short, and sometimes had the wrong sign.", "Doping only moves the Fermi level in the static crystal's bands, which is crude at 10²¹ per cm³. Phonon drag and polarons are left out, and whether the crystal can be so doped or so heated isn't calculated."], "caution": "Some of these results are doubtful; see the notes after them.", "structure": {"cell": {"a": 4.45, "c": 37.613}, "sites": [["In", "6c", 0, 0, 0.2454], ["Sn", "6c", 0, 0, 0.3197], ["Te", "6c", 0, 0, 0.1224]], "relaxed_in": "r²SCAN+rVV10", "starting_structure": "a calculated one, made by putting other elements into a structure from the Materials Project or the Crystallography Open Database and relaxing it with the learned potential PET-OMat"}, "values": {"net_doping_per_cm3": [1e+18, 1e+19, 1e+20, 1e+21], "seebeck_coefficient_microvolt_per_K": {"300 K": [-132, -47, -76, null], "600 K": [-183, -105, -121, null], "900 K": [-127, -178, -159, null]}, "seebeck_coefficient_with_scattering_by_density_of_states_microvolt_per_K": {"300 K": [-71, -8, 81, null], "600 K": [-132, -24, 59, null], "900 K": [-126, -56, 37, null]}, "seebeck_coefficient_by_axis_microvolt_per_K": {"a": {"300 K": [-136, -51, -82, null], "600 K": [-194, -115, -130, null], "900 K": [-132, -195, -171, null]}, "c": {"300 K": [-128, -43, -66, null], "600 K": [-173, -95, -107, null], "900 K": [-122, -158, -141, null]}}, "conductivity_over_relaxation_time_1e18_per_ohm_m_s": {"300 K": [0.47, 2.9, 14, null], "600 K": [0.46, 2.7, 13, null], "900 K": [0.88, 2.3, 12, null]}, "conductivity_over_relaxation_time_by_axis_1e18_per_ohm_m_s": {"a": {"300 K": [0.32, 2.2, 12, null], "600 K": [0.32, 2.0, 12, null], "900 K": [0.67, 1.8, 11, null]}, "c": {"300 K": [0.76, 4.3, 17, null], "600 K": [0.72, 3.9, 16, null], "900 K": [1.3, 3.2, 15, null]}}, "undoped_seebeck_coefficient_microvolt_per_K": {"300 K": -142, "600 K": -100, "900 K": -90}, "undoped_seebeck_coefficient_with_scattering_by_density_of_states_microvolt_per_K": {"300 K": -330, "600 K": -185, "900 K": -136}, "undoped_seebeck_coefficient_by_axis_microvolt_per_K": {"a": {"300 K": -275, "600 K": -116, "900 K": -89}, "c": {"300 K": -60, "600 K": -87, "900 K": -91}}, "undoped_conductivity_over_relaxation_time_1e18_per_ohm_m_s": {"300 K": 0.013, "600 K": 0.24, "900 K": 0.79}, "undoped_conductivity_over_relaxation_time_by_axis_1e18_per_ohm_m_s": {"a": {"300 K": 0.0073, "600 K": 0.16, "900 K": 0.6}, "c": {"300 K": 0.024, "600 K": 0.39, "900 K": 1.2}}, "undoped_carriers_of_each_sign_per_cm3": {"300 K": 1.6e+16, "600 K": 4.5e+17, "900 K": 2.2e+18}, "fermi_level_above_the_conduction_band_bottom_eV": {"300 K": [0.05, 0.23, 0.48, null], "600 K": [0.02, 0.2, 0.45, null], "900 K": [0.01, 0.15, 0.4, null]}, "conductivity_mass_in_electron_masses": {"300 K": [0.06, 0.097, 0.21, null], "600 K": [0.074, 0.11, 0.21, null], "900 K": [0.1, 0.13, 0.23, null]}, "seebeck_mass_in_electron_masses": {"300 K": [0.051, 0.073, 0.56, null], "600 K": [0.061, 0.089, 0.49, null], "900 K": [0.098, 0.14, 0.48, null]}, "highest_power_factor_over_relaxation_time_1e10_W_per_m_K2_s": {"300 K": 8.6, "600 K": 25, "900 K": 43}, "doping_at_that_power_factor_per_cm3": {"300 K": 1e+20, "600 K": 2e+20, "900 K": 2e+20}, "seebeck_coefficient_at_that_power_factor_microvolt_per_K": {"300 K": -75, "600 K": -115, "900 K": -139}, "with_a_coefficient_of_at_least_100_microvolt_per_K": {"highest_power_factor_over_relaxation_time_1e10_W_per_m_K2_s": {"300 K": 0.82}, "doping_at_that_power_factor_per_cm3": {"300 K": 1e+18}, "seebeck_coefficient_at_that_power_factor_microvolt_per_K": {"300 K": -127}}, "gap_of_these_bands_eV": 0.2}, "ground_state": {"method": "r²SCAN+rVV10", "program": "dft", "energy_above_hull_meV_per_atom": 16, "magnetic_order": "none"}, "notes_on_the_results": {"notes": ["The bands are r²SCAN's, corrected by a fit to HSE06's own levels at 92 k-points. Near the edges the fit misses a point that is left out of it by about 20 meV, on average.", "The bands have a gap of 0.20 eV, against next to no gap or overlap in r²SCAN with spin–orbit coupling. HSE06 was made self-consistent on a thin k-mesh, which can widen a narrow gap by about 0.05 eV.", "Within 0.3 eV of their bottom, the conduction bands have minima at the zone-boundary point k = (0, 0, 1.5) (one valley). Here k is in the reciprocal axes of the conventional cell. Valleys with a barrier of under 15 meV between them count as one.", "The undoped crystal's own electrons and holes change the coefficient by 10 μV/K or more up to 10¹⁸ per cm³ at 600 K and up to 10¹⁹ at 900 K, and the second set's often at heavier doping and lower temperature too. Those values hang on the gap, and on giving electrons and holes the same relaxation time.", "A null Seebeck coefficient at one doping is where the Fermi level would lie over 0.5 eV beyond the gap, which wasn't calculated.", "The highest power factor is sought among the dopings of 10¹⁷ to 10²¹ per cm³ that give the coefficient the carriers' own sign, and leave the Fermi level within 0.5 eV of the gap. At 300, 600 and 900 K it is still rising at one of those limits. At 300 K its coefficient is under 100 μV/K in size, so the carriers' own conduction of heat would leave a poor thermoelectric.", "The remaining notes are on the crystal's structure and ground state.", "In r²SCAN+rVV10, a gap as narrow as this crystal's is often half the real one, or less."]}, "run_times": {"this_property": ["r²SCAN single point, 2 runs (6 atoms): 6 s (50 k-points) and 8 s (196 k-points) on 4 vCPUs (AMD EPYC).", "r²SCAN single point with band energies, 3 runs (6 atoms, 98 k-points): from 6 s (bands at 14 k-points) to 9 s (bands at 88 k-points) on 4 vCPUs (AMD EPYC), summing to 21 s.", "r²SCAN+SOC single point with band energies, 4 runs (6 atoms, 100 k-points): from 10 s (bands at 104 k-points) to 25 s (bands at 41 k-points) on 16 vCPUs, summing to 66 s.", "r²SCAN+SOC single point with band energies (6 atoms, 100 k-points, bands at 4 k-points): 14 s on 4 vCPUs (Intel Xeon).", "Gaussian-process model of a hybrid's correction to the bands, 5 runs: 1 to 2 s each on 4 vCPUs (Intel Xeon), summing to 6 s.", "HSE06+SOC single point with band energies, 4 runs (6 atoms, 16 k-points, light settings): from 50 s (bands at 20 k-points) to 4.3 min (bands at 28 k-points) on 16 vCPUs, summing to 8.2 min.", "BoltzTraP2, band interpolation and Boltzmann transport (6 atoms, 5 bands, 166 irreducible k-points): 11 s on 4 vCPUs (Intel Xeon).", "BoltzTraP2, band interpolation and search for valleys (6 atoms, 5 bands, 166 irreducible k-points): 7 s on 4 vCPUs (Intel Xeon).", "Together these used 2.6 vCPU-hours."]}}